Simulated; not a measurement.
{"formula": "Mg3CdTe4", "space_group": "P-43m", "property": "point defect", "of": {"defect": "interstitial H"}, "method": {"name": "DD-RSH-CAM supercell at one k-point, with the atoms relaxed from where r²SCAN+rVV10 left them after a search in PBEsol, and corrected for its size, with r²SCAN+rVV10's changes of energy in a larger supercell of 96 atoms", "program": "VASP 6.6.1, with our DFT code for the band gap and the permittivities, and pydefect 0.10.1 for the correction", "known_error": "Hydrogen's levels were 0.13 eV from measured ones on average in eight semiconductors; those tests had no larger supercell and no relaxation in the hybrid."}, "notes": ["Charges from +1 to −1 were calculated, in a supercell of 48 atoms whose images lie 11.2 Å apart. There, at one mean-value k-point, away from Γ, VASP relaxed 13 defect structures with PBEsol, and then, with r²SCAN+rVV10, the best at each charge that the defect held. A relaxation stops, often at its first step in the second functional, once it is predicted to gain under 4 meV more in the first or 8 meV in the second, and that gain is counted. One that runs out of steps may have up to 50 meV left. The size correction (after Kumagai and Oba) uses a static permittivity of 7.9.", "Only its likeliest places were calculated, so a lower one may have been missed. Only the nearest neighbours are listed, so longer bonds may be left out.", "The remaining notes are on the crystal's structure and ground state.", "The gap in r²SCAN+rVV10 is typically 20 to 30% too narrow, by our tests.", "With spin–orbit coupling a gap in r²SCAN+rVV10 is usually too narrow, so it needn't be nearer the real one than the gap without."], "structure": {"cell": {"a": 6.458}, "sites": [["Mg", "3c", 0, 0.5, 0.5], ["Cd", "1a", 0, 0, 0], ["Te", "4e", 0.253, 0.253, 0.253]], "relaxed_in": "r²SCAN+rVV10", "starting_structure": "an ordered model of a disordered alloy, made by putting other elements into a structure from the Materials Project or the Crystallography Open Database and relaxing it with the learned potential PET-OMat"}, "values": {"host_band_gap_eV": 3.34, "stable_charges": [1, -1], "transition_levels": [{"charges": "+1/-1", "above_valence_band_eV": 1.75, "below_conduction_band_eV": 1.59}]}, "ground_state": {"method": "r²SCAN+rVV10", "program": "our DFT code", "energy_above_hull_meV_per_atom": 2, "magnetic_order": "none"}, "notes_on_the_results": {"notes": ["VASP then relaxed the perfect cell and four of the defect's structures in DD-RSH-CAM, on the same lattice but without dispersion forces. The perfect cell's atoms moved by up to 0.02 Å, which gained 0.01 eV, and the defect's structures were given the same moves beforehand. The valence-band top is the perfect cell's highest level, moved by r²SCAN's step from its k-point to the true top. The gap of 3.34 eV is DD-RSH-CAM's by our DFT code on r²SCAN's structure, less the 0.04 eV by which relaxing narrowed it at the cell's k-point. These values leave out spin–orbit coupling, which narrows the ground state's gap by 0.26 eV. DD-RSH-CAM's share of exact exchange falls from 100% at short range to 18% at long range, which is the inverse of the crystal's electronic permittivity, and is half way between at 0.4 Å.", "With r²SCAN+rVV10, VASP also relaxed the states that are stable or nearly so in a larger supercell, of 96 atoms whose images lie 15.8 Å apart, and corrected them likewise. That changed their energies by −0.01 eV at +1, +0.03 eV at 0 and +0.02 eV at −1. DD-RSH-CAM wasn't run in that cell, and its energies at those charges are given the same changes.", "As the Fermi level rises through the gap, the defect's charge goes from +1 to −1. (+1/−1) lies 1.75 eV above the valence-band top and 1.59 eV below the conduction-band bottom. It takes more than one electron at once (negative U), and there the charge 0 lies 0.60 eV higher.", "Counting from the valence-band top, the study from r²SCAN+rVV10's energies, in HSE06's gap of 2.8 eV, has (+1/−1) at 1.29 eV. That puts (+1/−1) 1.46 eV below HSE06's conduction-band bottom.", "At a charge of +1, it has 1 Te at 1.66 Å, and one Mg atom has moved 0.7 Å away from it. At a charge of −1, it has 3 Mg at 2.04 to 2.07 Å.", "The defect's own relaxation in DD-RSH-CAM gained 0.02 eV at +1, 0.01 eV at 0 and 0.02 eV at −1.", "From H₂ gas at 1000 K and 1 bar, whatever else that would form, H⁺ costs 0.47 eV with the Fermi level at the valence-band top."]}, "run_times": {"this_property": ["Our DFT code, r²SCAN DFPT permittivity and Born charges with their ground state (8 atoms, 54 k-points, further k-points of its own for the field's response): 31 s on 4 vCPUs (AMD EPYC).", "Our DFT code, RPA@r²SCAN dielectric matrix at one q-point with its ground state (8 atoms, 4 k-points, 1,124 empty bands, 150 eV screening cutoff): 26 s on 16 vCPUs (Intel Xeon).", "Our DFT code, DD-RSH-CAM single point (8 atoms, 32 k-points): 12 s on 16 vCPUs (AMD EPYC).", "Our DFT code, r²SCAN single point, 2 runs (8 atoms): 12 s (32 k-points) and 12 s (128 k-points) on 4 vCPUs (Intel Xeon).", "Our DFT code, r²SCAN single point with band energies, 3 runs (8 atoms): from 7 s (5×5×5 k-mesh, bands at 4 k-points) to 13 s (32 k-points, bands at 19 k-points) on 4 vCPUs (Intel Xeon), summing to 28 s.", "Our DFT code, HSE06 single point (8 atoms, 32 k-points): 16 s on 16 vCPUs (AMD EPYC).", "Our DFT code, r²SCAN DFPT Γ-point phonons, permittivity and Born charges with their ground state (8 atoms, 54 k-points, further k-points of its own for the field's response): 99 s on 4 vCPUs (Intel Xeon 6975P-C).", "pydefect, finite-size charge corrections, 24 runs: 2 to 3 s each on 4 vCPUs, summing to 51 s.", "Its runs, timed or not, include those on the perfect crystal, and the semilocal search for the defect's structures."]}}